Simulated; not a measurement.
{"formula": "NiRuSn4", "space_group": "I4/mcm", "property": "plasma frequency and Fermi velocity", "method": {"name": "r²SCAN", "program": "The DFT code and BoltzTraP2 26.3.1", "known_error": "In our tests on 28 metals, its plasma frequencies missed the measured ones by 13% in the median and were mostly too high, most of all in the magnets Fe and FeSn, at 1.7 and 2.6 times the measured."}, "notes": ["BoltzTraP2 interpolated the bands from 520 irreducible k-points. The sums over the Fermi surface are at 300 K, without spin–orbit coupling. The plasma frequency is Drude's, unscreened. All electrons are taken to have one mean free path λ, which isn't calculated. Correlations that make electrons heavier are left out.", "The remaining notes are on the crystal's structure and ground state.", "r²SCAN puts grey tin, the reference for Sn, about 0.1 eV per atom too far below white tin, the metal (against the real difference in Mehl et al., arXiv:2010.07168). So a metal's formation energy can be about 0.1 eV too high for each Sn atom, as our fit to measured intermetallics also finds, with a wide scatter. That changes its energy above the hull only where elemental Sn is a competing phase."], "structure": {"cell": {"a": 6.434, "c": 11.274}, "sites": [["Ni", "4c", 0, 0, 0], ["Ru", "4a", 0, 0, 0.25], ["Sn", "16l", 0.1621, 0.6621, 0.1304]], "relaxed_in": "r²SCAN", "starting_structure": "a calculated one from the Alexandria database"}, "values": {"plasma_frequency_eV": 3.93, "rms_fermi_velocity_1e5_m_per_s": 5.15, "resistivity_times_mean_free_path_1e-16_ohm_m2": 18.2, "lowest_plasma_frequency_eV": 3.37, "highest_plasma_frequency_eV": 4.18, "resistivity_times_mean_free_path_along_best_axis_1e-16_ohm_m2": 16.7, "resistivity_times_mean_free_path_along_worst_axis_1e-16_ohm_m2": 22.2}, "ground_state": {"method": "r²SCAN", "program": "dft", "energy_above_hull_meV_per_atom": 91, "magnetic_order": "none"}, "notes_on_the_results": {"notes": ["The plasma frequency is 4.18 eV in the ab plane and 3.37 along c, with a root mean square of 3.93. On their own k-mesh, these sums have 0.43 states per eV and atom at the Fermi level.", "The resistivity times λ is 16.7 × 10⁻¹⁶ Ω m² in the ab plane and 22.2 along c, with a harmonic mean of 18.2."]}, "run_times": {"this_property": ["r²SCAN single point with band energies (12 atoms, 200 k-points, bands at 40 k-points): 31 s on 4 vCPUs (Intel Xeon).", "r²SCAN single point with band energies, 6 runs (12 atoms, 200 k-points): from 5 s (bands at 84 k-points) to 51 s (bands at 320 k-points) on 16 vCPUs, summing to 3.0 min.", "BoltzTraP2, band interpolation and Boltzmann transport, 4 runs (12 atoms, 5 bands): from 4 s (40 irreducible k-points) to 8 s (219 irreducible k-points) on 4 vCPUs (AMD EPYC), summing to 23 s.", "Together these used 52 vCPU-minutes."]}}